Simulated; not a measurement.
{"formula": "La4ScZn", "space_group": "P4/mmm", "property": "relaxed structure and formation energy", "method": {"name": "r²SCAN", "program": "dft", "known_error": "On alloys and other crystals with few anions or none in our tests, it missed measured formation enthalpies by 0.05 eV per atom and volumes by 1.5% on average. Its competing phases and elements may have used any of our builds. Put on one zero, their energies agreed within 0.13 meV per atom in nine of ten, but about one magnetic run in fifty ended in another state."}, "notes": ["The hull is built from a list of measured and predicted phases of these elements, in the same method. Most of those were relaxed by a learned potential and then loosely by DFT, which in a few left the potential's cell as it was.", "In our tests the cohesive energies of 22 transition metals missed by 0.4 eV per atom on average, and a compound carries its elements' errors in proportion.", "The states at the Fermi level are averaged over about 0.1 eV.", "A label such as La1 counts that element's sites, in the structure's order.", "The formation energy is relative to double hcp La, hcp Sc (ferromagnetic in r²SCAN, unlike the real metal; the moments lower that metal by about 40 meV per Sc atom) and hcp Zn.", "Our list of phases has no other structure of this formula, so none was compared.", "r²SCAN can give a metal moments that are too large, or that the real one lacks, and can choose the wrong order."], "values": {"formation_energy_eV_per_atom": -0.081, "energy_above_hull_meV_per_atom": 55, "cohesive_energy_eV_per_atom": 3.62, "band_gap_eV": 0.0, "states_at_fermi_level_per_eV_per_atom": 1.03, "unenhanced_sommerfeld_coefficient_mJ_per_K2_per_mol_of_atoms": 2.42, "density_g_per_cm3": 5.75, "volume_Å3_per_atom": 32.05, "magnetic_order": "ferrimagnetic", "kind_of_order_is_decided_in_this_method": true, "net_moment_μB_per_formula_unit": 0.16, "dimensions_of_bonding": 3, "is_polar": false, "nearest_neighbours_Å": {"La–Zn": 3.22, "La–Sc": 3.55}, "neighbours": {"La1": "4 Zn at 3.22 Å and 9 La (1 at 3.69, 4 at 3.74 and 4 at 3.75 Å)", "La2": "4 Sc at 3.55 Å and 8 La (4 at 3.74 and 4 at 3.75 Å) [cuboctahedron]", "Sc": "8 La at 3.55 Å and 4 Sc at 3.74 Å [cuboctahedron]", "Zn": "8 La at 3.22 Å [cube]"}, "shortest_distances_of_other_pairs_Å": {"Zn–Zn": 3.74}, "lowest_mixture_of_other_formulas": [{"formula": "La", "share_of_atoms": 0.667}, {"formula": "ScZn", "space_group": "Pm-3m", "share_of_atoms": 0.333, "formation_energy_eV_per_atom": -0.407, "structure_is_from": "the Materials Project"}], "energy_above_that_mixture_meV_per_atom": 55}, "structure": {"cell": {"a": 3.742, "c": 13.735}, "sites": [["La", "2g", 0, 0, 0.3658], ["La", "2h", 0.5, 0.5, 0.172], ["Sc", "1a", 0, 0, 0], ["Zn", "1d", 0.5, 0.5, 0.5]], "relaxed_in": "r²SCAN", "before_relaxation": {"source": "a calculated one from the Alexandria database", "space_group": "P4/mmm", "cell": {"a": 3.709, "c": 13.703}, "sites": [["La", "2g", 0, 0, 0.3613], ["La", "2h", 0.5, 0.5, 0.1663], ["Sc", "1a", 0, 0, 0], ["Zn", "1d", 0.5, 0.5, 0.5]]}}, "notes_on_the_results": {"notes": ["DFT reaches this structure both by itself and after a learned potential has taken the relaxation's first steps. No distortion of lower symmetry was looked for, except any that an order of spins or orbitals brings, so the crystal may be unstable against one."]}, "run_times": {"relaxation_and_ground_state": ["The learned potential PET-MAD, first guess at the structure, which DFT may not use (6 atoms): 11 s on 4 vCPUs (Intel Xeon).", "r²SCAN single point, 10 runs: from 8 s (6 atoms, 196 k-points, light settings) to 42 s (6 atoms, 676 k-points, spin-polarised) on 4 vCPUs, summing to 4.0 min.", "r²SCAN single point, 5 runs (spin-polarised): from 19 s (12 atoms, 242 k-points) to 57 s (24 atoms, 98 k-points, light settings) on 16 vCPUs (AMD EPYC), summing to 3.0 min.", "r²SCAN relaxation, 2 runs (6 atoms, 196 k-points, spin-polarised): 9 s (2 steps) and 35 s (12 steps) on 16 vCPUs (AMD EPYC).", "r²SCAN relaxation (6 atoms, 72 k-points, spin-polarised, 5 steps): 28 s on 4 vCPUs (AMD EPYC).", "r²SCAN single point, 2 runs (12 atoms, 100 k-points, spin-polarised, light settings): 59 to 67 s each on 4 vCPUs (AMD EPYC).", "r²SCAN single point with band energies (6 atoms, 676 k-points, bands at 141 k-points, spin-polarised): 27 s on 16 vCPUs (AMD EPYC).", "Together these used 94 vCPU-minutes."]}}